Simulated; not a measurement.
{"formula": "KLiCdSe2", "space_group": "P3m1", "property": "spin–orbit splittings at the band edges", "method": {"name": "r²SCAN with spin–orbit coupling", "program": "dft", "known_error": "In our tests on 11 semiconductors with no atom heavier than tellurium, r²SCAN's split-off energies were typically 5% under the measured ones (in Carrier and Wei, arXiv:cond-mat/0403409), while its gaps are usually too narrow, and its spin splittings have had only one test against measurement (Sakano et al., arXiv:1205.3005)."}, "notes": ["The bands, and so the gap, were made self-consistent with spin–orbit coupling, with no atom moved.", "The remaining notes are on the crystal's structure and ground state.", "The gap in r²SCAN+rVV10 is typically 20 to 30% too narrow, by our tests."], "caution": "Some of these results are doubtful; see the notes after them.", "structure": {"cell": {"a": 4.351, "c": 7.842}, "sites": [["K", "1a", 0, 0, 0], ["Li", "1b", "1/3", "2/3", 0.3405], ["Cd", "1c", "2/3", "1/3", 0.5937], ["Se", "1b", "1/3", "2/3", 0.7179], ["Se", "1c", "2/3", "1/3", 0.2623]], "relaxed_in": "r²SCAN+rVV10", "starting_structure": "a calculated one, made by putting other elements into a structure from the Materials Project or the Crystallography Open Database and relaxing it with the learned potential PET-OMat"}, "values": {"r²SCAN_gap_without_the_coupling_eV": 1.64, "r²SCAN_gap_with_the_coupling_eV": 1.52, "valence_top_at": "Γ", "conduction_bottom_at": "Γ", "valence_spin_splitting_meV": 0, "valence_spin_splitting_coefficient_α_eV_Å": "under 0.05", "conduction_spin_splitting_meV": 0, "conduction_spin_splitting_coefficient_α_eV_Å": "under 0.05"}, "ground_state": {"method": "r²SCAN+rVV10", "program": "dft", "energy_above_hull_meV_per_atom": 0, "magnetic_order": "none"}, "notes_on_the_results": {"notes": ["Without the coupling, the valence edge at Γ has three levels within 308 meV. With it, the second pair of levels there lies 158 meV lower than the first, and the third 508 meV lower. The closest fit to one threefold level has a split-off energy of 327 meV. That doesn't count as a value, since levels so far apart may be unrelated, and fit by chance.", "Without the coupling, the conduction edge isn't a threefold level that lies clear of the other bands, so it gets no split-off energy.", "Spins at the valence edge: the band's two branches lie within 1 meV of each other. Near Γ they have no splitting that is linear in k, or one with a coefficient under 0.05 eV Å. The fit gives about 0.012, which is too small to be resolved here.", "Spins at the conduction edge: the band's two branches lie within 1 meV of each other. Near Γ they have no splitting that is linear in k, or one with a coefficient under 0.05 eV Å. The fit gives about 0.026, which is too small to be resolved here."]}, "run_times": {"this_property": ["r²SCAN single point, 2 runs (5 atoms): 6 s (81 k-points) and 12 s (375 k-points) on 4 vCPUs (Intel Xeon).", "r²SCAN single point with band energies, 2 runs (5 atoms, 81 k-points): 7 s (bands at 7 k-points) and 14 s (bands at 68 k-points) on 4 vCPUs (Intel Xeon).", "r²SCAN+SOC single point with band energies (5 atoms, 81 k-points, with a search for the band edges over many further k-points): 12 s on 16 vCPUs (Intel Xeon).", "Together these used 5.8 vCPU-minutes."]}}